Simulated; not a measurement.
{"formula": "DyAs", "space_group": "Fm-3m", "property": "relaxed structure and ground state", "method": {"name": "PBE", "program": "VASP 6.6.1", "in_general": "The crystal is relaxed with density functional theory in VASP, a plane-wave PAW code, using PBE, a GGA functional, with spin. DFT starts from a learned potential's guess (PET-MAD or PET-OMat) where that lies near the starting structure, and from the starting structure too where the guess goes far. A few collinear magnetic orders are tried wherever a moment survives, and the relaxation keeps the starting symmetry unless such an order lowers it. All this is at 0 K, for perfectly ordered crystals, without zero-point energy, spin–orbit coupling, a Hubbard U or long-range dispersion forces. VASP gives the energies, forces and stresses, and our own optimiser moves the atoms and the cell, with the stress corrected for the finite cutoff.", "caveats": ["Holding 4f in the core can leave false steps in formation energy against La and Lu, which keep it in the valence. We haven't measured them in PBE. A frozen 4f shell overstates the lanthanides' contraction. In our r²SCAN tests against measured cells, insulators' volumes were typically 2% too large with Pr or Nd and 1 to 2% too small with Dy to Tm, against 0.5% too large with Y, La or Lu.", "Our PAW files hold the 4f electrons of Dy in the core, as those of a trivalent ion, so its 4f moments and levels are left out unless a method treats that shell by name."]}, "notes": ["Dy is calculated as trivalent, with its 4f electrons held in the core, so their moment and levels are left out.", "Holding 4f in the core can leave false steps in formation energy against La and Lu, which keep it in the valence. We haven't measured them in PBE. A frozen 4f shell overstates the lanthanides' contraction. In our r²SCAN tests against measured cells, insulators' volumes were typically 2% too large with Pr or Nd and 1 to 2% too small with Dy to Tm, against 0.5% too large with Y, La or Lu."], "values": {"volume_Å3_per_atom": 24.59, "density_g_per_cm3": 8.02, "formation_energy_eV_per_atom": -1.546, "band_gap_eV": 0.0, "magnetic_order_without_4f_moments": "none"}, "structure": {"cell": {"a": 5.816}, "sites": [["Dy", "4a", 0, 0, 0], ["As", "4b", 0.5, 0.5, 0.5]], "relaxed_in": "PBE", "starting_structure": "a measured one from the Crystallography Open Database", "before_relaxation": {"space_group": "Fm-3m", "cell": {"a": 5.78}, "sites": [["Dy", "4a", 0, 0, 0], ["As", "4b", 0.5, 0.5, 0.5]]}}, "measured": ["Measured at an unlisted temperature: a = 5.780 Å (Wyckoff, Crystal Structures, volume 1, 1963; COD 9008623). The relaxed volume is 1.9% larger."], "notes_on_the_results": {"notes": ["Relaxed DyAs: space group Fm-3m, 2 atoms in the primitive cell, 24.59 Å³ per atom, 8.02 g/cm³", "Neighbours: Dy has 6 As at 2.91 Å [DyAs₆ octahedron]. As has 6 Dy at 2.91 Å.", "Formation energy: −1.546 eV per atom, from hcp Dy (space group P6_3/mmc) and grey As (space group R-3m).", "Magnetism: no moments. No lower state came from starting with parallel spins. Dy's 4f moment is left out, since its 4f electrons are held in the core.", "Band gap (PBE): none, so it is a metal. Its electrons could fill whole bands, but these overlap the next by at least 0.99 eV. The density of states at the Fermi level, averaged over about 0.1 eV, is 0.11 per eV per atom."]}, "run_times": {"this_calculation": ["VASP, PBE single point, 3 runs (2 atoms, light settings): from 6 s (5×5×5 k-mesh, spin-polarised) to 10 s (9×9×9 k-mesh, spin-polarised) on 16 vCPUs, summing to 22 s.", "The learned potential PET-OMat, finite-difference Hessian to precondition DFT's relaxation, 2 runs (2 atoms): 10 to 11 s each on 4 vCPUs (Intel Xeon).", "VASP, PBE relaxation, 2 runs (2 atoms, 2 steps): 13 s (1,024 k-points) and 21 s (13×13×13 k-mesh) on 16 vCPUs.", "VASP, PBE single point with band energies (2 atoms, 1,024 k-points, bands at 96 k-points): 15 s on 16 vCPUs (Intel Xeon).", "Together these used 20 vCPU-minutes."]}}